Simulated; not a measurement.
{"formula": "AgMoSbO6", "space_group": "P-31c", "property": "point defect", "of": {"defect": "O vacancy"}, "method": {"name": "DD-RSH-CAM supercell at one k-point, with the atoms held where r²SCAN left them after a search in PBEsol, and corrected for its size", "program": "Our DFT code for the hybrid's energies, with VASP 6.6.1 for the search and the defect's orbitals, our DFT code for the band gap and the permittivities, and pydefect 0.10.1 for the correction", "known_error": "Seven anion vacancies' levels were 0.2 eV from measured ones on average. Those checks against measurement, and any on this hybrid's levels in the notes, took its energies from VASP, and weren't repeated with our DFT code's, which are used here."}, "notes": ["The remaining notes are on the crystal's structure and ground state.", "r²SCAN puts Cu's and Ag's filled d levels too high, so such a compound's gap is typically 0.8 to 1.5 eV too narrow, and can close."], "caution": "Some of these results are doubtful; see the notes after them.", "structure": {"cell": {"a": 5.264, "c": 9.94}, "sites": [["Ag", "2b", 0, 0, 0], ["Mo", "2c", "1/3", "2/3", 0.25], ["Sb", "2d", "2/3", "1/3", 0.25], ["O", "12i", 0.0086, 0.388, 0.1418]], "relaxed_in": "r²SCAN", "starting_structure": "a calculated one from the Alexandria database"}, "values": {"host_band_gap_eV": 2.12, "stable_charges": [2, 1, 0], "further_charges_may_be_stable": true, "transition_levels": [{"charges": "+2/+1", "above_valence_band_eV": 1.26, "below_conduction_band_eV": 0.86}, {"charges": "+1/0", "above_valence_band_eV": null, "below_conduction_band_eV": null}]}, "ground_state": {"method": "r²SCAN", "program": "our DFT code", "energy_above_hull_meV_per_atom": 115, "magnetic_order": "none"}, "notes_on_the_results": {"notes": ["The perfect crystal gains by a distortion that a defect or a carrier set off in another calculation, so it is probably unstable at 0 K, and these numbers are for the undistorted form.", "Charges from +2 to 0 were calculated, in a supercell of 72 atoms whose images lie 9.9 Å apart. There, at one mean-value k-point, away from Γ, VASP relaxed six defect structures with PBEsol, and then, with r²SCAN, the best at each charge that the defect held. A relaxation stops, often at its first step in the second functional, once it is predicted to gain under 4 meV more in the first or 8 meV in the second, and that gain is counted. One that runs out of steps may have up to 50 meV left. The size correction (after Kumagai and Oba) uses a static permittivity taken as 23 to 111 by axis. In our DFT code's perturbation theory with r²SCAN a polar vibration is imaginary, at 66i cm⁻¹, so the crystal has no static permittivity of its own, and that vibration is taken as real and very soft.", "VASP then ran DD-RSH-CAM on four of the defect's structures and on the perfect cell, with the atoms held. Those are the states that were stable in r²SCAN or might become so, and the hybrid hasn't tested any other charge. The valence-band top is the perfect cell's highest level, moved by r²SCAN's step from its k-point to the true top, and the gap of 2.1 eV is DD-RSH-CAM's by our DFT code. These values leave out spin–orbit coupling, which narrows the ground state's gap by 0.02 eV. DD-RSH-CAM's share of exact exchange falls from 100% at short range to 15% at long range, which is the inverse of the crystal's electronic permittivity, and is half way between at 0.4 Å. Where a band edge is made of d levels whose shell isn't full, DD-RSH-CAM's gap can be far too wide: by 1 to 3 eV in the monoxides from MnO to NiO (Liu et al., 2020, J. Phys.: Condens. Matter 32, 015502). In our tests it is 0.7 eV too wide in TiO₂, whose shell is empty, and in LiCoO₂, whose cobalt has no moment, it is 6.5 eV where HSE06 gives 4.2. Our DFT code then ran each of VASP's DD-RSH-CAM supercells again, with its own PAW files, starting from VASP's spins, and sought no other spin. The hybrid's energies and forces, the potentials for its size corrections and the perfect cell's levels are all our DFT code's. VASP's runs give only the shapes and heights of the defect's orbitals, which decide whether a state counts, and the atoms' shares of the spin.", "As the Fermi level rises through the gap, the defect's charge goes from +2 to +1, then 0. (+2/+1) lies 1.26 eV above the valence-band top and 0.86 eV below the conduction-band bottom. No negative state was found to be stable in the gap.", "At a charge of +2, its nearest Mo (at first 1.93 Å away) moves about 0.35 Å outwards, and its nearest Sb (at first 1.99 Å away) moves about 0.35 Å outwards. At a charge of +1, with one unpaired electron and 66% of the atoms' spin on one Mo, its nearest Mo (at first 1.93 Å away) moves about 0.25 Å outwards, and its nearest Sb (at first 1.99 Å away) moves about 0.35 Å outwards. At a charge of 0, its nearest Mo (at first 1.93 Å away) moves about 0.65 Å outwards, and its nearest Sb (at first 1.99 Å away) moves about 0.35 Å inwards.", "At a charge of 0, DD-RSH-CAM leaves a force of 1.3 eV/Å, net of any in the perfect cell, on an atom, so that state might gain up to some tenths of an eV by relaxing.", "No run was made at a negative charge, since the search stops where PBEsol shows no level of the defect's own for more electrons, so such a state isn't ruled out.", "At one or more charges, the potentials at the distant atoms, on which the correction for the supercell's size is aligned, disagree among themselves. So that correction is unusually uncertain there, and the values that it's likeliest to spoil aren't given."]}, "run_times": {"this_property": ["Our DFT code, r²SCAN DFPT permittivity and Born charges with their ground state (18 atoms, 196 k-points, further k-points of its own for the field's response): 39 s on 16 vCPUs (AMD EPYC).", "Our DFT code, RPA@r²SCAN dielectric matrix at one q-point with its ground state (18 atoms, 4 k-points, 995 empty bands, 150 eV screening cutoff): 12 s on 16 vCPUs (AMD EPYC).", "Our DFT code, DD-RSH-CAM single point (18 atoms, 75 k-points): 92 s on 16 vCPUs (Intel Xeon).", "Our DFT code, DD-RSH-CAM's screened stand-in single point with band energies (18 atoms, 75 k-points, bands at 1 k-point): 2.1 min on 16 vCPUs (Intel Xeon).", "Our DFT code, r²SCAN single point (18 atoms, 48 k-points): 14 s on 4 vCPUs (Intel Xeon).", "Our DFT code, HSE06 single point with band energies (18 atoms, 75 k-points, bands at 1 k-point): 74 s on 16 vCPUs (Intel Xeon).", "Our DFT code, r²SCAN single point with band energies (18 atoms, 75 k-points, bands at 4 k-points): 12 s on 4 vCPUs (Intel Xeon).", "Our DFT code, r²SCAN DFPT Γ-point phonons, permittivity and Born charges with their ground state (18 atoms, 196 k-points, further k-points of its own for the field's response): 3.5 min on 16 vCPUs (Intel Xeon).", "pydefect, finite-size charge corrections, 18 runs: 2 to 5 s each on 4 vCPUs, summing to 53 s.", "Our DFT code, DD-RSH-CAM single point of a supercell, 5 runs (1 k-point): from 3.5 min (71 atoms) to 24 min (71 atoms, spin-polarised) on 4 vCPUs (Intel Xeon), summing to 63 min.", "Its runs, timed or not, include those on the perfect crystal, and the semilocal search for the defect's structures."]}}